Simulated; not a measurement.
{"formula": "B4C", "space_group": "Cm", "property": "point defect", "of": {"defect": "C vacancy", "site": ["C", "2a", 0.1965, 0, 0.9945]}, "method": {"name": "DD-RSH-CAM supercell at one k-point, with the atoms relaxed from where r²SCAN left them after a search in PBEsol, and corrected for its size, with r²SCAN's changes of energy in a larger supercell of 315 atoms", "program": "VASP 6.6.1, with our DFT code for the band gap and the permittivities, and pydefect 0.10.1 for the correction", "known_error": "This sort of defect wasn't checked systematically, but donors' levels deeper than 0.1 eV were 0.4 eV from measured ones on average, and anion vacancies' 0.2 eV; those tests had no larger supercell and no relaxation in the hybrid."}, "notes": ["An element's sites are numbered in the order in which the structure lists them.", "The remaining notes are on the crystal's structure and ground state.", "The gap in r²SCAN is typically 20 to 30% too narrow, by our tests."], "caution": "Some of these results are doubtful; see the notes after them.", "structure": {"cell": {"a": 8.753, "b": 5.594, "c": 5.045, "beta": 118.8}, "sites": [["B", "2a", 0, 0, 0], ["B", "2a", 0.1853, 0, 0.6569], ["B", "2a", 0.3835, 0, 0.6313], ["B", "2a", 0.694, 0, 0.8085], ["B", "4b", 0.0249, 0.1625, 0.324], ["B", "4b", 0.1327, 0.2567, 0.1186], ["B", "4b", 0.251, 0.2543, 0.5142], ["B", "4b", 0.3567, 0.161, 0.3041], ["C", "2a", 0.1965, 0, 0.9945], ["C", "2a", 0.5729, 0, 0.9234], ["C", "2a", 0.8176, 0, 0.701]], "relaxed_in": "r²SCAN", "starting_structure": "a calculated one from the Alexandria database"}, "values": {"stable_charges": null, "transition_levels": null}, "ground_state": {"method": "r²SCAN", "program": "our DFT code", "energy_above_hull_meV_per_atom": 0, "magnetic_order": "none"}, "notes_on_the_results": {"notes": ["Charges from +2 to −4 were calculated, in a supercell of 120 atoms whose images lie 10.1 Å apart. There, at one mean-value k-point, away from Γ, VASP relaxed 50 defect structures with PBEsol, and then, with r²SCAN, the best at each charge that the defect held. A relaxation stops, often at its first step in the second functional, once it is predicted to gain under 4 meV more in the first or 8 meV in the second, and that gain is counted. One that runs out of steps may have up to 50 meV left. The size correction (after Kumagai and Oba) uses a static permittivity of 7.3 to 8.2 by axis. Each of three sites of C had its own search through the charges. The numbers here are for the site C1, on which the defect costs least in r²SCAN, to within 0.1 eV, in mid-gap.", "VASP then relaxed the perfect cell and seven of the defect's structures in DD-RSH-CAM, on the same lattice. The perfect cell's atoms hardly moved. The valence-band top is the perfect cell's highest level, moved by r²SCAN's step from its k-point to the true top. The gap of 4.03 eV is DD-RSH-CAM's by our DFT code on r²SCAN's structure, less the 0.01 eV by which relaxing narrowed it at the cell's k-point. DD-RSH-CAM's share of exact exchange falls from 100% at short range to 15% at long range, which is the inverse of the crystal's electronic permittivity, and is half way between at 0.3 Å.", "With r²SCAN, VASP also relaxed the states that are stable or nearly so in a larger supercell, of 315 atoms whose images lie 13.3 Å apart, and corrected them likewise. That changed their energies by +0.03 eV at +2, +0.07 eV at +1, +0.07 eV at 0, +0.02 eV at −1 and −0.04 eV at −2. DD-RSH-CAM wasn't run in that cell, and its energies at those charges are given the same changes.", "Its levels in DD-RSH-CAM aren't settled, since at a charge of −1 a carrier has a wide orbital, which in so small a cell gains up to 0.3 eV too much by exchange with itself.", "Counting from the valence-band top, the study from r²SCAN's energies, in HSE06's gap of 3.8 eV, has (+2/−1) at 0.34 eV; (−1/−2) at 0.53 eV. That puts (+2/−1) 3.46 eV and (−1/−2) 3.27 eV below HSE06's conduction-band bottom. Not all of that study's levels are settled.", "These further numbers aren't settled. By DD-RSH-CAM's own states, at +2, +1, 0, −1, −2, −3 and −4, (+2/0) lies 0.13 eV above the valence-band top, (0/−1) lies 0.47 eV above the valence-band top and (−1/−2) lies 0.89 eV above the valence-band top. The energy of so spread a hole depends on the cell. At its one k-point, the perfect crystal's highest filled level lies 0.36 eV below the valence-band top, and the hole gains up to 0.28 eV by exchange with itself."]}, "run_times": {"this_property": ["Our DFT code, r²SCAN DFPT permittivity and Born charges with their ground state (15 atoms, 80 k-points, 80-point k-mesh for the density and further k-points of its own for the field's response): 8 s on 16 vCPUs (AMD EPYC).", "Our DFT code, RPA@r²SCAN dielectric matrix at one q-point with its ground state (15 atoms, 4 k-points, 972 empty bands, 150 eV screening cutoff): 7 s on 16 vCPUs (AMD EPYC).", "Our DFT code, DD-RSH-CAM single point (15 atoms, 60 k-points): 17 s on 16 vCPUs (AMD EPYC).", "Our DFT code, DD-RSH-CAM's screened stand-in single point with band energies (15 atoms, 60 k-points, bands at 4 k-points): 29 s on 16 vCPUs (AMD EPYC).", "Our DFT code, r²SCAN single point (15 atoms, 80 k-points): 5 s on 4 vCPUs (AMD EPYC).", "Our DFT code, HSE06 single point with band energies (15 atoms, 60 k-points, bands at 4 k-points): 23 s on 16 vCPUs (AMD EPYC).", "Our DFT code, r²SCAN single point with band energies (15 atoms, 180 k-points, bands at 4 k-points): 7 s on 4 vCPUs (AMD EPYC).", "Our DFT code, r²SCAN DFPT Γ-point phonons, permittivity and Born charges with their ground state (15 atoms, 80 k-points, 80-point k-mesh for the density and further k-points of its own for the field's response): 17 s on 16 vCPUs (AMD EPYC).", "pydefect, finite-size charge corrections, 65 runs: 2 to 4 s each on 4 vCPUs, summing to 2.8 min.", "Its runs, timed or not, include those on the perfect crystal, and the semilocal search for the defect's structures."]}}